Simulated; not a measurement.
{"formula": "Ag2Au4Sb", "space_group": "I4/mmm", "property": "electric field gradients and quadrupole couplings", "method": {"name": "r²SCAN", "program": "dft", "known_error": "These runs use's own PAW data, which differ from the ground state's."}, "notes": ["The gradients are for atoms at rest. Vzz is the tensor's principal value of largest size. A coupling is the size of eQVzz/h, for the isotope's tabulated quadrupole moment Q (Stone, IAEA, INDC(NDS)-0833, 2021).", "Spin–orbit coupling is left out, which can move the gradients at and beside Au and Sb. In our tests it moved some heavy elements' by next to nothing, and Bi's in Bi₂Se₃ by over half."], "caution": "Some of these results are doubtful; see the notes after them.", "structure": {"cell": {"a": 6.975, "c": 5.553}, "sites": [["Ag", "4d", 0, 0.5, 0.25], ["Au", "8h", 0.2947, 0.2947, 0], ["Sb", "2a", 0, 0, 0]], "relaxed_in": "r²SCAN", "starting_structure": "a calculated one from the Alexandria database"}, "values": {"sites": {"Ag": {"Vzz_1e21_V_per_m2": -0.67, "asymmetry": 0.0}, "Au": {"Vzz_1e21_V_per_m2": 6.31, "asymmetry": 0.64, "Vzz_axis": "at right angles to c (towards a neighbouring Sb)", "isotope": "197Au", "quadrupole_coupling_size_MHz": 83.4, "highest_NQR_line_MHz": 44.5}, "Sb": {"Vzz_1e21_V_per_m2": 12.5, "asymmetry": 0.0, "isotope": "121Sb", "quadrupole_coupling_size_MHz": 164, "highest_NQR_line_MHz": 49.1}}}, "ground_state": {"method": "r²SCAN", "program": "dft", "energy_above_hull_meV_per_atom": 125, "magnetic_order": "none"}, "notes_on_the_results": {"notes": ["At Au, a coarser mesh of k-points changes the gradient by 5%.", "By Löwdin's projections in the DFT code, Au's d orbitals hold 9.76 electrons, and dxy + dx²−y² − (dxz + dyz)/2 − dz² is +0.03, with z along the axis of Vzz. These counts move charge from anions to cations, so they compare only between sites with like neighbours, and to about 0.03 electron. A positive imbalance makes Vzz more positive, but uneven p orbitals, which aren't counted, often outweigh it.", "The gradient at Au is less sure than the known error says. Those of linear gold(I) were 11 to 38% too small, and those of square-planar gold(III) up to 1.9 mm/s off, most of all where the measured one is near zero.", "At Ag and Sb, a coarser mesh of k-points may change the gradient by up to a quarter, or by 0.04 × 10²¹ V/m² where it is small."]}, "run_times": {"this_property": ["r²SCAN single point with electric field gradients (7 atoms, 2,916 k-points): 2.3 min on 4 vCPUs (Intel Xeon).", "r²SCAN single point with electric field gradients on a coarser k-mesh as a check (7 atoms, 1,372 k-points): 34 s on 4 vCPUs (Intel Xeon).", "r²SCAN single point (7 atoms, 9×9×9 k-mesh): 30 s on 4 vCPUs (Intel Xeon).", "Together these used 13 vCPU-minutes."]}}